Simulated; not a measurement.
{"material": "amorphous B₆₃Sr₃₇ oxide", "nominal_atomic_percent": {"B": 27.21, "O": 56.8, "Sr": 15.98}, "how_its_cells_were_made": "The learned potential PET-MAD-S 1.6 cooled 6 melts of about 100 atoms (starting temperature 2800 to 3200 K) at 78 to 89 K/ps, with its pressure corrected to DFT's, to 45% of their starting temperature, and then to 300 K in a few ps. VASP, in r²SCAN+rVV10 without spin, then relaxed each glass's atoms and volume at 0 K. Springs kept the hot anions from pairing. So fast a quench leaves more disorder than a real glass has, and the composition may really crystallise or unmix.", "cell": "Number 3 of 6. One cell's values scatter about the glass's.", "atoms_in_the_cell": {"B": 28, "O": 58, "Sr": 16}, "structure": {"method": "A learned potential's quench, last relaxed in r²SCAN+rVV10 by our DFT code.", "cubic_cell_side_angstrom": 10.874, "positions_angstrom": {"B": [[4.29, 4.04, 6.37], [6.61, 4.87, 10.17], [2.58, 7.95, 10.55], [2.6, 5.76, 5.4], [1.48, 6.47, 1.43], [10.0, 3.24, 3.49], [4.74, 7.63, 1.05], [3.22, 9.55, 8.5], [4.1, 8.86, 6.24], [8.34, 3.1, 5.46], [4.18, 1.2, 2.95], [8.77, 7.53, 6.01], [4.18, 1.65, 10.47], [8.07, 6.78, 10.3], [9.81, 2.36, 8.29], [2.09, 5.1, 7.76], [8.72, 9.03, 0.12], [4.49, 4.09, 0.37], [5.82, 5.59, 1.95], [0.62, 3.35, 8.54], [10.35, 10.7, 5.93], [6.52, 8.77, 5.64], [1.7, 6.78, 3.87], [5.16, 0.06, 8.7], [8.85, 0.61, 0.14], [2.3, 4.39, 10.04], [2.78, 0.32, 1.01], [8.37, 0.88, 4.67]], "O": [[2.32, 8.79, 9.51], [1.36, 3.98, 7.47], [8.9, 6.19, 0.25], [2.92, 7.03, 4.79], [6.57, 9.67, 4.69], [2.27, 6.05, 6.83], [7.88, 4.09, 6.22], [3.03, 4.35, 0.29], [2.95, 1.04, 10.71], [4.55, 9.78, 9.1], [5.21, 4.73, 10.13], [3.45, 8.49, 7.41], [1.54, 7.41, 0.38], [8.75, 8.88, 1.44], [7.58, 0.74, 0.5], [8.12, 8.17, 10.05], [7.6, 8.27, 6.37], [6.06, 0.17, 7.71], [3.21, 1.61, 3.79], [1.68, 10.49, 1.24], [4.26, 2.71, 6.58], [3.86, 0.33, 1.87], [9.23, 10.19, 10.36], [5.76, 6.7, 1.12], [0.59, 5.48, 1.46], [2.61, 5.3, 9.02], [2.35, 6.62, 2.51], [7.05, 6.09, 9.59], [3.53, 4.63, 5.3], [9.82, 7.53, 6.85], [7.59, 1.95, 5.25], [0.29, 2.67, 3.14], [9.14, 3.92, 2.71], [5.51, 1.35, 3.13], [7.4, 3.87, 10.53], [6.72, 5.45, 2.91], [9.64, 3.12, 4.92], [8.41, 0.76, 3.36], [0.45, 10.73, 4.98], [3.65, 9.82, 5.43], [1.24, 3.55, 9.84], [5.33, 8.15, 6.1], [10.61, 10.32, 7.21], [3.88, 7.51, 10.81], [2.56, 10.66, 7.99], [8.71, 1.69, 8.24], [4.93, 1.28, 9.39], [5.11, 4.87, 7.09], [4.96, 4.51, 1.69], [4.68, 8.64, 1.9], [0.32, 1.96, 8.21], [0.73, 7.77, 3.87], [4.67, 2.63, 0.39], [10.05, 3.76, 8.52], [9.91, 1.43, 0.33], [8.65, 6.71, 4.94], [1.38, 5.47, 4.57], [9.0, 0.12, 5.63]], "Sr": [[9.36, 6.64, 2.58], [2.38, 3.92, 2.87], [9.91, 3.97, 0.3], [5.31, 0.82, 5.45], [6.66, 10.09, 2.25], [10.64, 0.33, 2.59], [6.37, 5.81, 5.19], [2.8, 9.16, 3.2], [7.04, 2.77, 1.93], [0.78, 10.85, 9.65], [6.52, 2.85, 8.15], [10.22, 5.18, 6.22], [8.32, 10.05, 8.01], [1.16, 8.52, 6.32], [4.82, 6.78, 8.59], [2.06, 1.33, 6.21]]}}, "density": {"method": "The volume that VASP's r²SCAN+rVV10 gave after the learned potential's quench.", "known_error": "It was 4% from the measured density (root mean square) in 45 oxide glasses and dense films.", "g_per_cm3": 3.4}, "thermal_conductivity": {"method": "Calculated by the harmonic theory of Allen and Feldman, in r²SCAN+rVV10 without spin, by our plane-wave PAW DFT code. That relaxed the cell's atoms again at its volume, to 0.003 eV/Å, and found its force constants by perturbation theory, at 500 eV and Γ. They were interpolated to 4×4×4 wavevectors, with the long-ranged forces of the Born charges. A mode's diffusivity sums its couplings to the others by the heat flux, and we gave that sum's delta function a Gaussian's standard deviation of 1.5 meV, which is four spacings of the lower half of the modes. The modes have Bose–Einstein statistics, and the structure is frozen at every temperature. Anharmonicity, the long free paths of sound waves, any electrons' heat and a film's interfaces are left out.", "known_error": "It usually reads low, and it failed its check on films. For about 55 bulk oxide glasses at room temperature, it gave a median 0.8 of the measured value, and 0.65 to 1.1 for eight in ten. About a quarter of those were measured as diffusivities, which we multiplied by our own heat capacities. For 19 oxide and nitride films the median was 0.8 too, but that range was 0.5 to 1.6, and it predicted the changes between one laboratory's films no better than assuming none. In–Zn and In–Ga–Zn oxides read 0.45 to 0.75, and no oxide of Hf or Zr could be checked. Other temperatures are nearly unchecked, and the cold values can be much lower still, as Si₃N₄'s was at 100 K.", "at_300_k_w_per_m_k": 0.521, "along_x_y_and_z_at_300_k_w_per_m_k": [0.494, 0.54, 0.528], "by_temperature_w_per_m_k": {"100 K": 0.347, "150 K": 0.42, "200 K": 0.465, "250 K": 0.496, "300 K": 0.521, "400 K": 0.557, "500 K": 0.583, "600 K": 0.602}}, "dielectric_response": {"method": "Perturbation theory in r²SCAN+rVV10 by our DFT code, on a shifted 2×2×2 mesh, with the ions' part from the harmonic modes at Γ. One soft mode can dominate that part in a cell.", "known_error": "These weren't themselves checked against measurements. In 356 oxide cells both constants were a median 2% above those of a method in VASP, whose static constant erred by about 25% against measured oxides. That one was 1.6 to 1.8 times too high for five of nine films with much La or Zr, and only 0.4 to 0.6 of the four highest measured constants, those of Nb₂O₅, SrTa₂O₆, LaLuO₃ and a bismuth borate.", "electronic_dielectric_constant": 2.66, "static_dielectric_constant": 8.18, "mean_born_charges_e": {"B": 2.13, "O": -1.7, "Sr": 2.45}}, "run_times": ["r²SCAN+rVV10 relaxation, perturbation theory with a field and Allen–Feldman sums in our DFT code (102 atoms): 418 s on 16 vCPUs (AMD EPYC)."]}